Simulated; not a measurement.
{"formula": "Ti4VFe", "space_group": "C2/m", "property": "orbital make-up of the electronic states", "method": {"name": "r²SCAN, with Löwdin's projections of the states", "program": "our DFT code", "known_error": "In our tests on 61 crystals, our DFT code and VASP agreed within 0.05 eV on a centre and 1 point on a share nine times in ten, but another choice of orbitals often changes a share by 10 to 60% of itself, and typically moves a centre by 0.1 eV, or by 0.3 for an early metal's d and 0.7 for a metal's p."}, "notes": ["Our DFT code projects the states on free atoms' orbitals, made orthogonal by Löwdin's method, and our own script averages over energy, so counts and shares are approximate.", "A shell's centre is the mean energy of the middle 80% of its filled states, over all its element's atoms, and its marks are the means around their 10% and 90% points. Its count includes its share of the bonds, so a formally empty shell has one too.", "Energies are from the Fermi level, and states are counted down to −12 eV, or −17 for Ti 3d and V 3d. A shell may have gaps between its marks, so its centre is a mean and needn't be a level. Weight in a distant band can pull a mark far out, and the centre too.", "Densities of states are of both spins, and are converged to about 5%, except beside narrow peaks and in dips. Those at the Fermi level are averaged over about 0.1 eV, so beside a steep edge they take in its tail.", "The rest of the states lies in shells that aren't named, such as most elements' outer s, or in no orbital, as between the atoms. Most metals' empty p shells aren't projected on, so their neighbours' counts and shares take in part of that weight.", "The remaining notes are on the crystal's structure and ground state.", "r²SCAN puts the magnetic metals Cr, Fe and Co too low in energy beside many of their compounds, so one that has been made can seem unstable, most of all where that element is among its competing phases.", "r²SCAN can give a metal moments that are too large, or that the real one lacks, and can choose the wrong order."], "structure": {"cell": {"a": 9.367, "b": 4.312, "c": 5.673, "beta": 126.95}, "sites": [["Ti", "4i", 0.316, 0, 0.6794], ["Ti", "4i", 0.3435, 0, 0.1954], ["V", "2a", 0, 0, 0], ["Fe", "2c", 0, 0, 0.5]], "relaxed_in": "r²SCAN", "starting_structure": "a guess, made by putting other elements into a known structure and scaling its cell"}, "values": {"filled_shells": {"Ti 3d": {"electrons_per_atom": 3.0, "centre_eV": -1.45, "lower_mark_eV": -3.0, "upper_mark_eV": -0.3}, "V 3d": {"electrons_per_atom": 3.9, "centre_eV": -1.39, "lower_mark_eV": -2.7, "upper_mark_eV": -0.4}, "Fe 3d": {"electrons_per_atom": 6.9, "centre_eV": -2.0, "lower_mark_eV": -3.0, "upper_mark_eV": -0.9}}, "states_at_the_fermi_level_per_eV_per_atom": 0.81, "mean_states_per_eV_per_atom_in_ranges_from_the_fermi_level": {"−1.5 to 0 eV": 1.39, "−0.3 to 0 eV": 0.96, "0 to 0.3 eV": 0.77, "0 to 1.5 eV": 1.13}, "shares_at_the_fermi_level_percent": {"Ti 3d": 58, "V 3d": 14, "Fe 3d": 6, "the rest": 22}, "states_at_the_fermi_level_per_eV_per_atom_of_its_element": {"Ti 3d": 0.71, "V 3d": 0.68, "Fe 3d": 0.3}}, "ground_state": {"method": "r²SCAN", "program": "our DFT code", "energy_above_hull_meV_per_atom": 77, "magnetic_order": "antiferromagnetic"}, "notes_on_the_results": {"notes": ["Within 1.5 eV of the Fermi level the density of states, per eV and atom and averaged over about 0.1 eV, is highest (1.82) at −1.10 eV. Within 1.5 eV of the Fermi level it is lowest (0.72) at +0.10 eV."]}, "run_times": {"this_property": ["Our DFT code, r²SCAN single point with density of states (12 atoms, 240 k-points, 1,620-point k-mesh for the density of states, spin-polarised): 1.9 min on 16 vCPUs (AMD EPYC)."]}}